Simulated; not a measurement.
{"formula": "Tl3BS3", "space_group": "P2_1/m", "property": "large polarons", "method": {"name": "r²SCAN, by Fröhlich's model and Feynman's solution of it, from the band masses, the Born charges and the vibrations at Γ", "program": "dft", "known_error": "In our tests on six simple semiconductors and halides, the electrons' coupling lay within 20% of the value that follows from measurements in five (listed by Devreese, arXiv:cond-mat/0004497) and was half of it in CuCl (whose measured phonon we took from memory), and holes, edges of d or f bands and compounds of Pb, Bi or Po weren't tested."}, "notes": ["Spin–orbit coupling is left out. Where an edge is made of the levels of Tl, other than s levels, it can change that carrier's mass severalfold, and the other values change with the mass.", "Masses are in electron masses, at the polar phonons' energy from each band edge, and α is the Fröhlich coupling. The model leaves out short-range forces, which can trap a carrier whatever its α.", "Here k is in the reciprocal vectors of the cell that is given.", "The remaining notes are on the crystal's structure and ground state.", "The gap in r²SCAN is typically 20 to 30% too narrow, by our tests.", "With spin–orbit coupling a gap in r²SCAN is usually too narrow, so it needn't be nearer the real one than the gap without."], "values": {"electron_frohlich_coupling": 1.7, "electron_polaron_binding_meV": 33, "electron_polaron_mass_m_e": 0.48, "hole_frohlich_coupling": 2.25, "hole_polaron_binding_meV": 43, "hole_polaron_mass_m_e": 0.99, "mean_longitudinal_polar_phonon_meV": 19}, "structure": {"cell": {"a": 5.581, "b": 9.807, "c": 6.716, "beta": 97.71}, "sites": [["Tl", "2e", 0.1675, 0.25, 0.0168], ["Tl", "4f", 0.2772, 0.5517, 0.6728], ["B", "2e", 0.6102, 0.25, 0.7393], ["S", "2e", 0.3252, 0.25, 0.5713], ["S", "4f", 0.2497, 0.5881, 0.178]], "relaxed_in": "r²SCAN", "starting_structure": "a measured one from the Crystallography Open Database"}, "ground_state": {"method": "r²SCAN", "program": "dft", "energy_above_hull_meV_per_atom": 0, "magnetic_order": "none"}, "notes_on_the_results": {"notes": ["ε∞ is 7.11 and ε₀ is 23.8, and 1/ε∞ − 1/ε₀, as a mean over directions, is 0.0992. The longitudinal polar modes that screen most lie between 16 and 35 meV.", "Electrons, at a point near k = (0.44, 0, 0.32): the conductivity mass is 0.33, and α uses ⟨√m⟩² = 0.37. Summed over the polar modes, α is 1.70, and with a mean phonon of 19 meV the length √(ħ/2mω) is 23.5 Å. The polaron is bound by 32.5 meV, and its mass is 0.48. With the band's anisotropy, the coupling is taken to add to the polaron's mass as α = 1.90 would in a round band. By direction and band, the masses run from about 0.22 to 1.0 or more, so one mass stands for them only roughly.", "Holes, at a point near k = (0.15, 0, −0.43): the conductivity mass is 0.59, and α uses ⟨√m⟩² = 0.66. Summed over the polar modes, α is 2.25, and with a mean phonon of 19 meV the length √(ħ/2mω) is 17.6 Å. The polaron is bound by 43.3 meV, and its mass is 0.99. With the band's anisotropy, the coupling is taken to add to the polaron's mass as α = 2.58 would in a round band. By direction and band, the masses run from about 0.39 to 2.0 or more, so one mass stands for them only roughly."]}, "run_times": {"this_property": ["r²SCAN DFPT Γ-point phonons, permittivity and Born charges with their ground state (14 atoms, 40 k-points, further k-points of its own for the field's response): 85 s on 16 vCPUs (AMD EPYC).", "r²SCAN DFPT Γ-point phonons with their ground state (14 atoms, 168 k-points): 70 s on 16 vCPUs (AMD EPYC).", "r²SCAN single point with band energies, 2 runs (14 atoms, 36 k-points): 11 s (bands at 196 k-points) and 14 s (bands at 197 k-points) on 16 vCPUs (AMD EPYC).", "r²SCAN single point with band energies, 3 runs (14 atoms, 36 k-points): from 9 s (bands at 1 k-point) to 14 s (bands at 10 k-points) on 4 vCPUs (AMD EPYC), summing to 34 s.", "Together these used 50 vCPU-minutes."]}}